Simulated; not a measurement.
{"formula": "FeF3", "space_group": "P6/mmm", "property": "orbital make-up of the electronic states", "method": {"name": "r²SCAN+U (U = 2.5 eV on Fe), with Löwdin's projections of the states", "program": "our DFT code", "known_error": "In our tests on eleven compounds of Cr to Ni, VASP's U, which acts on other orbitals than our DFT code's, gave the d states 1 to 9 points more of the valence edge, in one made the lowest empty state another band's, and moved the d states' centre up by up to 0.4 eV and the anion's p down by up to 0.6 in the five where those were compared, while another choice of orbitals often changes a share by 10 to 60% of itself."}, "notes": ["Our DFT code projects the states on free atoms' orbitals, made orthogonal by Löwdin's method, and our own script averages over energy, so counts and shares are approximate.", "A shell's centre is the mean energy of the middle 80% of its filled states, over all its element's atoms, and its marks are the means around their 10% and 90% points. Its count includes its share of the bonds, so a formally empty shell has one too.", "What a shell has below the lowest energy that is counted, as in the 2s bands of N, O and F, is left out, so its count can be short.", "Energies are from the valence-band top, and states are counted down to −12 eV. A shell may have gaps between its marks, so its centre is a mean and needn't be a level. Weight in a distant band can pull a mark far out, and the centre too.", "The U lowers the filled states of the shell that it acts on and raises the empty ones, so these figures depend on its size.", "The shares of the highest filled and the lowest empty state are means over any states that are degenerate with them. Those within 0.3 eV can differ, since a flatter band nearby can outweigh that state.", "The rest of the states lies in shells that aren't named, such as most elements' outer s, or in no orbital, as between the atoms. Most metals' empty p shells aren't projected on, so their neighbours' counts and shares take in part of that weight.", "The remaining notes are on the crystal's structure and ground state.", "In our tests on five chlorides and bromides, the gap in r²SCAN with a U was up to 1.5 eV too narrow. We have tested no fluoride, whose gap may be several eV too narrow.", "r²SCAN+U can choose the wrong magnetic order, or give one to a crystal that really has none."], "caution": "The crystal's structure or ground state is in some doubt; see the notes after the results.", "values": {"filled_shells": {"Fe 3d": {"electrons_per_atom": 5.5, "centre_eV": -5.0, "lower_mark_eV": -6.6, "upper_mark_eV": -1.2}, "F 2p": {"electrons_per_atom": 5.7, "centre_eV": -2.18, "lower_mark_eV": -4.9, "upper_mark_eV": -0.9}}, "shares_within_0.3_eV_of_the_valence_band_top_percent": {"F 2p": 69, "Fe 3d": 29, "the rest": 2}, "shares_within_0.3_eV_of_the_conduction_band_bottom_percent": {"Fe 3d": 92, "F 2p": 7, "the rest": 1}, "shares_of_the_highest_filled_state_percent": {"F 2p": 69, "Fe 3d": 29, "the rest": 2}, "shares_of_the_lowest_empty_state_percent": {"Fe 3d": 94, "F 2p": 6}}, "structure": {"cell": {"a": 7.472, "c": 3.858}, "sites": [["Fe", "3f", 0.5, 0, 0], ["F", "3g", 0.5, 0, 0.5], ["F", "6l", 0.2117, 0.4234, 0]], "relaxed_in": "r²SCAN+U (U = 2.5 eV on Fe)", "starting_structure": "a calculated one from the Open Quantum Materials Database"}, "ground_state": {"method": "r²SCAN+U", "program": "our DFT code", "energy_above_hull_meV_per_atom": 19, "magnetic_order": "antiferromagnetic"}, "notes_on_the_results": {"notes": ["The remaining notes are on the crystal's structure and ground state.", "The crystal lies 19 meV per atom above another structure of this formula, a measured one (COD 1000476) in space group R-3c.", "A non-collinear magnetic order, of which none was calculated, is likely to be lower."]}, "run_times": {"this_property": ["Our DFT code, r²SCAN+U single point with density of states (24 atoms, 4×4×4 k-mesh, 9×9×9 k-mesh for the density of states, spin-polarised): 1.7 min on 16 vCPUs (Intel Xeon)."]}}